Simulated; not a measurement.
{"formula": "Na3BiSiO4(CO3)", "space_group": "P2_1/m", "property": "band gap", "method": {"name": "HSE06, without phonons or spin–orbit coupling, but for the values that name the coupling", "program": "dft", "known_error": "In our tests on 56 compounds of Tl, Pb or Bi, HSE06 without spin–orbit coupling missed the measured gap by 0.5 eV on average, and was usually too wide."}, "notes": ["HSE06's band edges were sought on its k-mesh, at points where the ground state's bands lie at or near their edges, and where its own levels pointed to a narrower gap. So a place that symmetry doesn't fix is usually taken from those bands, and is only rough.", "The change that spin–orbit coupling makes to the gap is from HSE06 made self-consistent with it.", "In our tests on 16 gaps under 4 eV, HSE06 with the coupling was 0.2 eV narrower than measured on average, and it can be 1 eV narrower in an ionic crystal.", "Coordinates of k are in the reciprocal axes of the conventional cell."], "values": {"band_gap_eV": 4.49, "gap_type": "indirect", "valence_top_at": "near k = (0.5, 0.47, −0.44)", "conduction_bottom_at": "zone-boundary point k = (0.5, 0, 0)", "least_direct_gap_eV": 4.69, "least_direct_gap_at": "near k = (0.5, 0.47, −0.44)", "band_gap_with_spin_orbit_eV": 3.93, "gap_type_with_spin_orbit": "indirect, but nearly direct", "least_direct_gap_with_spin_orbit_eV": 3.94}, "structure": {"cell": {"a": 5.114, "b": 7.078, "c": 9.404, "beta": 91.65}, "sites": [["Na", "2e", 0.2231, 0.25, 0.4133], ["Na", "4f", 0.2452, 0.507, 0.7481], ["Bi", "2e", 0.764, 0.25, 0.8703], ["Si", "2e", 0.2899, 0.25, 0.1001], ["C", "2e", 0.7308, 0.25, 0.5537], ["O", "2e", 0.1825, 0.25, 0.9314], ["O", "2e", 0.5115, 0.25, 0.618], ["O", "2e", 0.6099, 0.25, 0.0956], ["O", "2e", 0.7334, 0.25, 0.4174], ["O", "2e", 0.9505, 0.25, 0.6261], ["O", "4f", 0.1924, 0.0665, 0.1882]], "relaxed_in": "r²SCAN", "starting_structure": "a calculated one from the Materials Project"}, "ground_state": {"method": "r²SCAN", "program": "dft", "energy_above_hull_meV_per_atom": 13, "band_gap_eV": 3.77, "band_gap_with_spin_orbit_eV": 3.22, "magnetic_order": "none"}, "run_times": {"this_property": ["HSE06 single point with band energies, 2 runs (26 atoms): 23 s (18 k-points, bands at 4 k-points) and 82 s (16 k-points, bands at 6 k-points) on 16 vCPUs.", "HSE06+SOC single point with band energies (26 atoms, 18 k-points, bands at 4 k-points): 86 s on 32 vCPUs (AMD EPYC).", "Together these used 74 vCPU-minutes."]}}